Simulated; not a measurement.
{"formula": "Ca3Pt7Al2", "space_group": "R-3m", "property": "surface energy and work function", "of": {"face": "(1 0 -1 1)", "terminations": ["Ca, with Pt at 0.36 Å beneath it as cut", "Pt, with Ca at 0.30 Å beneath it as cut"]}, "method": {"name": "r²SCAN on a slab", "program": "dft", "known_error": "In our r²SCAN tests, work functions were 0.2 eV too low on average and up to 0.7 (37 faces of 16 crystals), and five elements' mean surface energies within 21% of measurement; compounds' are untested."}, "notes": ["The surface stress is rough: in our test on one face of a metal, it went from 0.8 to 1.9 N/m with the mesh and the thickness.", "The cut breaks 30.1 Ca–Pt (3.17 to 3.37 Å), 8.6 Pt–Pt (2.75 Å), 6.4 Ca–Al (3.19 Å), 6.4 Ca–Ca (3.45 to 3.47 Å) and 4.3 Pt–Al (2.50 Å) bonds per nm², for the two new faces together.", "The slab's two sides differ, so its energy and stress are their means, and any pair of numbers is in the order of the terminations.", "The slab is bare and stoichiometric. A learned potential (PET-OMat) chose its cut and starting positions, from which r²SCAN relaxed it, with its middle held. A reconstruction may have been missed, and no other thickness was tried.", "The values leave out spin–orbit coupling."], "structure": {"cell": {"a": 5.528, "c": 24.8}, "sites": [["Ca", "3a", 0, 0, 0], ["Ca", "6c", 0, 0, 0.1401], ["Pt", "3b", 0, 0, 0.5], ["Pt", "18h", 0.166, 0.834, 0.2558], ["Al", "6c", 0, 0, 0.3338]], "relaxed_in": "r²SCAN", "starting_structure": "a guess, made by putting other elements into another crystal's structure, and relaxing or resizing it with learned potentials", "slab": {"atoms": 36, "thickness_A": 14.1, "surface_cell": {"a": 5.53, "b": 8.86, "gamma": 108.2}}}, "values": {"mean_surface_energy_J_per_m2": 1.48, "work_function_eV": [3.17, 3.66], "mean_tensile_surface_stress_averaged_over_directions_N_per_m": 1.2, "outer_atoms_move_out_from_slab_middle_A": [{"Ca": -0.19}, {"Pt": -0.11}]}, "ground_state": {"method": "r²SCAN", "program": "dft", "energy_above_hull_meV_per_atom": 5, "magnetic_order": "none"}, "notes_on_the_results": {"notes": ["Another cut of this face gives 1.42 J/m²."]}, "run_times": {"this_property": ["The learned potential PET-OMat, first guess at the structure, which DFT may not use (12 atoms): 7 s on 4 vCPUs (AMD EPYC).", "The learned potential PET-OMat, screening and relaxations of candidate slabs, 3 runs (at most 112 atoms): from 69 s (1 face) to 5.0 min (13 faces) on 16 vCPUs (AMD EPYC), summing to 7.5 min.", "r²SCAN relaxation in a fixed cell, 5 runs (cell with vacuum): from 34 s (24 atoms, 49 k-points, 6 steps) to 4.1 min (72 atoms, 20 k-points, 5 steps) on 16 vCPUs, summing to 10 min.", "r²SCAN single point, 10 runs: from 16 s (24 atoms, 100 k-points, cell with vacuum) to 5.2 min (24 atoms, 490 k-points) on 16 vCPUs, summing to 17 min.", "Together these used 9.4 vCPU-hours.", "These runs were for 5 cuts of its faces together."]}}